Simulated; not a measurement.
{"formula": "Li3ScNp2Se6", "space_group": "C2/m", "property": "relaxed structure and formation energy", "method": {"name": "r²SCAN", "program": "dft", "known_error": "On compounds of Pa to Cm in our tests, with or without rVV10, it missed over 50 measured formation enthalpies by 0.07 to 0.08 eV per atom and 147 volumes by 2.2% on average."}, "notes": ["A learned potential took the relaxation's first steps, and DFT finished it. No distortion of lower symmetry was looked for, except any that an order of spins or orbitals brings, so the crystal may be unstable against one.", "The values with spin–orbit coupling rest on a further run, with no atom moved and the spins started along c. All the others leave it out. With Pa to Cm we haven't tested the coupling's effect on the formation energy against measurement, and it can differ much between functionals and between programs.", "The hull is built from a list of measured and predicted phases of these elements, in the same method. Most of those were relaxed by a learned potential and then loosely by DFT, which in a few left the potential's cell as it was.", "In our tests the cohesive energies of 22 transition metals missed by 0.4 eV per atom on average, and a compound carries its elements' errors in proportion.", "In our tests the cohesive energies of Th to Cm missed by up to 1 eV per atom.", "A label such as Li1 counts that element's sites, in the structure's order.", "Our list of phases has no other structure of this formula, so none was compared.", "A partly filled 5f shell has several states in r²SCAN, and a calculation can end in one that is up to 0.1 eV per atom above the lowest, with another gap and another ranking of the magnetic orders.", "The moments on neptunium are the spins alone, without the orbital moment, which opposes the spin and is usually as large or larger. The real moments on neptunium, and their order, may be quite different, or they may vanish.", "Neptunium has no stable isotope, so this crystal is radioactive.", "Its two gaps alone don't show whether spin–orbit coupling has inverted the bands.", "With spin–orbit coupling a gap in r²SCAN is usually too narrow, unless the bands are inverted, so it needn't be nearer the real one than the gap without.", "r²SCAN can choose the wrong magnetic order, or give one to a crystal that really has none."], "caution": "Some of these results are doubtful; see the notes after them.", "values": {"formation_energy_eV_per_atom": -1.766, "energy_above_hull_meV_per_atom": 20, "cohesive_energy_eV_per_atom": 4.49, "band_gap_eV": 0.49, "gap_is_direct": false, "least_direct_gap_eV": 0.75, "density_g_per_cm3": 5.99, "volume_Å3_per_atom": 23.43, "magnetic_order": "ferromagnetic", "kind_of_order_is_decided_in_this_method": false, "net_moment_μB_per_formula_unit": 8.0, "formation_energy_with_spin_orbit_eV_per_atom": -1.732, "band_gap_with_spin_orbit_eV": 0.28, "dimensions_of_bonding": 3, "is_polar": false, "nearest_neighbours_Å": {"Li–Se": 2.74, "Sc–Se": 2.75, "Np–Se": 2.92}, "neighbours": {"Li1": "6 Se (4 at 2.81 and 2 at 2.96 Å) [LiSe₆ octahedron, angles 87 to 93°]", "Li2": "6 Se (2 at 2.74, 2 at 2.78 and 2 at 3.07 Å) [LiSe₆ octahedron, uneven bonds, angles 83 to 93°]", "Sc": "6 Se (2 at 2.75 and 4 at 2.76 Å) [ScSe₆ octahedron]", "Np": "6 Se (4 at 2.92 and 2 at 2.93 Å) [NpSe₆ octahedron, angles 85 to 93°]", "Se1": "3 Li (2 at 2.74 and 1 at 2.96 Å), 1 Sc at 2.75 Å and 2 Np at 2.92 Å", "Se2": "1 Sc at 2.76 Å, 3 Li (1 at 2.78, 1 at 2.81 and 1 at 3.07 Å) and 2 Np at 2.92 and 2.93 Å"}, "shortest_distances_of_other_pairs_Å": {"Li–Li": 3.86, "Li–Sc": 3.94}, "lowest_mixture_of_other_formulas": [{"formula": "Np2Se3", "space_group": "Pnma", "share_of_atoms": 0.417, "formation_energy_eV_per_atom": -1.964, "structure_is_by_analogy": true}, {"formula": "LiScSe2", "space_group": "R-3m", "share_of_atoms": 0.333, "formation_energy_eV_per_atom": -1.831, "structure_is_by_analogy": true}, {"formula": "Li2Se", "space_group": "Fm-3m", "share_of_atoms": 0.25, "formation_energy_eV_per_atom": -1.429, "structure_is_from": "the Materials Project"}], "energy_above_that_mixture_meV_per_atom": 20}, "structure": {"cell": {"a": 7.066, "b": 12.299, "c": 6.875, "beta": 109.73}, "sites": [["Li", "2a", 0, 0, 0], ["Li", "4g", 0, 0.343, 0], ["Sc", "2d", 0, 0.5, 0.5], ["Np", "4h", 0, 0.1668, 0.5], ["Se", "4i", 0.2664, 0, 0.7484], ["Se", "8j", 0.2398, 0.3431, 0.7522]], "relaxed_in": "r²SCAN", "before_relaxation": {"source": "a calculated one from the Alexandria database", "left_out_as_compressed": true, "compared_with": "the relaxed cell, which is over 3% larger"}}, "notes_on_the_results": {"notes": ["Through its 6 Se, each Li shares edges with 6 Li, 2 Sc and 4 Np, and corners with 2 Sc and 4 Np. Through its 6 Se, Sc shares edges with 6 Li and 6 Np, and corners with 6 Li. Through its 6 Se, Np shares edges with 6 Li, 3 Sc and 3 Np, and corners with 6 Li.", "The formation energy is relative to bcc Li, hcp Sc (ferromagnetic in r²SCAN, unlike the real metal; the moments lower that metal by about 40 meV per Sc atom), α-Np and trigonal Se.", "The magnetic order is undecided, since the lowest states are too close to rank with confidence.", "The gap depends on the order: in r²SCAN and on the same k-points, another state, with opposed spins and no net moment, has a gap that is 0.22 eV wider.", "The band gap is indirect, from Γ to the zone-boundary point k = (0, 1, 0). Both edges of the gap belong to the majority spin. The least direct gap within one spin lies at the zone-boundary point k = (0, 1, 0). r²SCAN puts the filled 5f levels of neptunium too high and the empty ones too low, so the real gap may be much wider than r²SCAN's. Here k is in the reciprocal axes of the conventional cell."]}, "run_times": {"relaxation_and_ground_state": ["The learned potential PET-OMat, first guess at the structure, which DFT may not use (12 atoms): 9 s on 4 vCPUs (Intel Xeon).", "r²SCAN single point, 5 runs (12 atoms, spin-polarised): from 66 s to 1.9 min (both of those: 80 k-points, light settings) on 4 vCPUs (Intel Xeon), summing to 6.6 min.", "r²SCAN single point, 14 runs (spin-polarised): from 25 s (24 atoms, 40 k-points, light settings) to 25 min (24 atoms, 80 k-points) on 16 vCPUs (Intel Xeon), summing to 63 min.", "r²SCAN relaxation, with its SCF unconverged (12 atoms, 80 k-points, spin-polarised, 9 steps): 6.2 min on 16 vCPUs (Intel Xeon).", "r²SCAN relaxation (12 atoms, 80 k-points, spin-polarised, 13 steps): 23 min on 16 vCPUs (Intel Xeon).", "r²SCAN single point with band energies, 2 runs (12 atoms, 160 k-points, spin-polarised): 6.6 min (bands at 25 k-points) and 11 min (bands at 147 k-points) on 16 vCPUs (Intel Xeon).", "r²SCAN single point with band energies (12 atoms, 36 k-points, bands at 14 k-points, spin-polarised): 14 min on 4 vCPUs (Intel Xeon).", "r²SCAN+SOC single point with band energies, 2 runs (12 atoms, 36 k-points): 2.8 min (bands at 14 k-points) and 12 min (with a search for the band edges over many further k-points) on 16 vCPUs (Intel Xeon).", "Together these used 35 vCPU-hours."]}}